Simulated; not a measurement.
{"subject": "Diffusion of Ta along the Σ3 (111)[1-10] symmetric tilt boundary of Ir (fcc)", "series": ["Solutes and the host's own atoms diffusing along the Σ3 (111)[1-10] symmetric tilt boundary of Ir (fcc), in which the moving element changes", "Diffusion of Ta along grain boundaries of Ir (fcc), in which the boundary changes", "Diffusion of Ta along the Σ3 (111)[1-10] symmetric tilt boundary of metals, in which the host changes"], "method": "Plane-wave PAW r²SCAN, at a cutoff of 570 eV, with no spin–orbit coupling, zero-point energy, tunnelling or entropy. The periodic cell has 144 sites and one defect, 9.4 Å from its images. Its size is fixed, as are the atoms at its second boundary, 13.3 Å away. The perfect crystal's cell has 108 sites, and meshes that are about as dense. A learned potential proposed the defect's forms and the hops between them, some of several atoms at once, within about 4.5 Å of the boundary. An optimiser of ours then relaxed on r²SCAN's forces the forms that might be lowest, and the forms and saddles of the lowest routes, aiming at 0.03 eV/Å, on 6 k-points and with a Gaussian smearing of 0.25 eV. Those runs had no spin. Hops in which atoms pass from site to site in a ring round the cell were left out. Each relaxed hop was traced from end to end, in steps that move no atom by more than about 1 Å, so a short one may have no points but its ends and its top. No frequencies were calculated. Each energy is a single point on 30 k-points, with a search for lower electronic states, extrapolated from a smearing of 0.15 eV. There the program solves a few k-points and interpolates to the rest, and the search's trials take a coarser mesh. The other methods are such single points on r²SCAN's deciding structures, on 30 k-points, scaled to their own volume of Ir: PBEsol (330 eV, lengths × 0.9959) and RPBE (330 eV, lengths × 1.011). Lengths, charges and moments are r²SCAN's. A route is a chain of hops that carries Ta on without end, at least partly along the named direction, and its migration barrier is its highest point over that defect's lowest form. A guest and its vacancy or extra atom travel together, within about half the cell's width, so routes on which they part are left out. Each activation energy counts from the lowest state in its own cell, so where the boundary binds the mover it can have a higher one than the crystal and still carry more. An activation energy adds the cost of forming that defect from the lowest state of Ta in the same cell, with the host's atoms taken from or given to the perfect crystal.", "known_errors": "In random cases without a gap, a second search, twice as hard and on another potential, changed the easiest direction's value by 0.03 eV on average (2% of the mean value), and by over 0.1 eV in 4 of 32, and the other direction's by 0.02 eV on average (1% of the mean value), and by over 0.1 eV in 3 of 32. In tests, mostly of metals' grain boundaries, a new search in a cell of about twice the area changed the easiest direction's value by 0.15 eV on average (8% of the mean value), and by over 0.1 eV in 7 of 12, and the other direction's by 0.13 eV on average (6% of the mean value), and by over 0.1 eV in 3 of 11. One ordered boundary or interface at 0 K isn't a real one, which is more disordered and has many routes.", "lab_check": "This sort missed its lab check, of activation energies in metals. Differences between guests in one metal were off by 0.41 eV, or 148% of their measured size. Differences between metals' self-diffusion were off by 0.50 eV, or 54% of their measured size. Most guests' measurements are of the triple product, which includes segregation, and were compared with the route's top over the guest in the perfect crystal. The median of three of our higher-energy boundaries stood for a polycrystal. Each was taken in its easiest direction, though a real polycrystal needs the harder ones too.", "clean_boundary": {"method": "r²SCAN", "crystal": "fcc", "sigma": 3, "disorientation_deg": 60.0, "excess_volume_A": 0.0, "work_of_separation_J_m2": 4.87, "roomiest_hole_radius_A": 1.93, "roomiest_hole_radius_in_the_bulk_A": 1.92, "repeat_in_coincidence_cells": 1, "found_by": "A search of 3,887 trials on interatomic potentials, ranked by the learned PET-MAD, varied the grains' slide, the boundary's number of atoms and its repeat, at the crystal's composition. r²SCAN relaxed the lowest candidates, and this is the lowest of those that ended soundly, or the simplest that ties with it."}, "in_the_perfect_crystal": [{"defect": "Ta on a site", "searched": {"PET-MAD": {"starts": 5, "forms": 1}, "r²SCAN": {"forms": 1}}, "forms": [{"form": "A", "Ta": {"neighbours_A": {"Ir": [2.72, 2.72, 2.72, 2.72, 2.72, 2.72, 2.72, 2.72, 2.72, 2.72, 2.72, 2.72]}, "next_atom_beyond_those_A": 3.84, "Voronoi_volume_A3": 14.2, "from_the_nearest_Ir_site_A": 0.0, "Bader_charge_e": 1.77}, "over_the_lowest_form_eV": {"r²SCAN": 0.0}}], "lowest_form_over_the_lowest_state_of_Ta_here_eV": {"r²SCAN": 0.0, "PBEsol": 0.0, "RPBE": 0.0}}, {"defect": "Ta in place of Ir, with one Ir vacancy", "searched": {"PET-MAD": {"starts": 20, "forms": 5, "paths": 15}, "r²SCAN": {"forms": 3, "paths": 2, "further_tops_looked_at": 2}}, "forms": [{"form": "A", "Ta": {"neighbours_A": {"Ir": [2.7, 2.7, 2.7, 2.7, 2.72, 2.72, 2.73, 2.74, 2.74, 2.74, 2.74, 2.78]}, "next_atom_beyond_those_A": 3.81, "Voronoi_volume_A3": 14.3, "from_the_nearest_Ir_site_A": 0.05, "Bader_charge_e": 1.78}, "emptiest_Ir_site_before_it_was_emptied": {"neighbours_A": {"Ir": [2.72, 2.72, 2.72, 2.72, 2.72, 2.72, 2.72, 2.72, 2.72, 2.72, 2.72, 2.72]}, "next_atom_beyond_those_A": 3.84, "Voronoi_volume_A3": 14.2}, "nearest_atom_to_that_site_now_A": 2.66, "Ta_to_that_A": 5.39, "over_the_lowest_form_eV": {"r²SCAN": 0.0}}, {"form": "B", "Ta": {"neighbours_A": {"Ir": [2.71, 2.71, 2.71, 2.72, 2.72, 2.72, 2.72, 2.72, 2.72, 2.72, 2.74, 2.74]}, "next_atom_beyond_those_A": 3.84, "Voronoi_volume_A3": 14.2, "from_the_nearest_Ir_site_A": 0.0, "Bader_charge_e": 1.76}, "emptiest_Ir_site_before_it_was_emptied": {"neighbours_A": {"Ir": [2.72, 2.72, 2.72, 2.72, 2.72, 2.72, 2.72, 2.72, 2.72, 2.72, 2.72, 2.72]}, "next_atom_beyond_those_A": 3.84, "Voronoi_volume_A3": 14.2}, "nearest_atom_to_that_site_now_A": 2.67, "Ta_to_that_A": 4.71, "over_the_lowest_form_eV": {"r²SCAN": 0.24}}, {"form": "C", "Ta": {"neighbours_A": {"Ir": [2.67, 2.67, 2.67, 2.67, 2.71, 2.71, 2.76, 2.76, 2.76, 2.76, 2.78]}, "next_atom_beyond_those_A": 3.74, "Voronoi_volume_A3": 15.4, "from_the_nearest_Ir_site_A": 0.09, "Bader_charge_e": 1.77}, "emptiest_Ir_site_before_it_was_emptied": {"neighbours_A": {"Ir": [2.72, 2.72, 2.72, 2.72, 2.72, 2.72, 2.72, 2.72, 2.72, 2.72, 2.72, 2.72]}, "next_atom_beyond_those_A": 3.84, "Voronoi_volume_A3": 14.2}, "nearest_atom_to_that_site_now_A": 2.63, "Ta_to_that_A": 2.63, "over_the_lowest_form_eV": {"r²SCAN": 0.24}}], "lowest_form_over_the_lowest_state_of_Ta_here_eV": {"r²SCAN": 1.54, "PBEsol": 1.79, "RPBE": 1.46}, "main_hops": [{"hop": 1, "between_forms": ["C", "C"], "atoms_that_move_A": [["Ta", 2.54]], "Ta_at_the_top": {"neighbours_A": {"Ir": [2.49, 2.49, 2.49, 2.49, 2.95, 2.95, 2.95, 2.95]}, "next_atom_beyond_those_A": 3.58, "Voronoi_volume_A3": 17.9, "Bader_charge_e": 1.77}, "top_over_its_two_ends_eV": {"r²SCAN": [2.39, 2.39]}, "top_over_the_lowest_form_eV": {"r²SCAN": 2.62}}, {"hop": 2, "between_forms": ["C", "B"], "atoms_that_move_A": [["Ir", 2.66]], "Ir_at_the_top": {"neighbours_A": {"Ir": [2.49, 2.49, 2.49, 2.5, 2.86, 2.91, 2.91, 2.96]}, "next_atom_beyond_those_A": 3.53, "Voronoi_volume_A3": 17.8, "Bader_charge_e": 0.06}, "top_over_its_two_ends_eV": {"r²SCAN": [2.6, 2.6]}, "top_over_the_lowest_form_eV": {"r²SCAN": 2.84}}], "lowest_route_in_any_direction": {"hops_in_a_repeat": 7, "repeat_A": 2.72, "highest_hop": 2, "migration_barrier_eV": {"r²SCAN": 2.84, "PBEsol": 2.95, "RPBE": 2.65}}}, {"defect": "Ta as an interstitial, or on a site beside an interstitial Ir atom", "not_calculated": "The learned potential put this defect's forms, and any routes that it found, over 1 eV above another's."}], "at_the_boundary": [{"defect": "Ta on a site", "searched": {"PET-MAD": {"starts": 15, "forms": 3}, "r²SCAN": {"forms": 3}}, "forms": [{"form": "A", "Ta": {"height_A": 2.19, "neighbours_A": {"Ir": [2.71, 2.71, 2.71, 2.71, 2.71, 2.71, 2.71, 2.71, 2.72, 2.74, 2.74, 2.74]}, "next_atom_beyond_those_A": 3.83, "Voronoi_volume_A3": 14.2, "from_the_nearest_Ir_site_A": 0.04, "Bader_charge_e": 1.77}, "over_the_lowest_form_eV": {"r²SCAN": 0.0}}, {"form": "B", "Ta": {"height_A": 0.0, "neighbours_A": {"Ir": [2.71, 2.71, 2.71, 2.71, 2.71, 2.71, 2.72, 2.73, 2.73, 2.73, 2.73, 2.73]}, "next_atom_beyond_those_A": 3.85, "Voronoi_volume_A3": 14.2, "from_the_nearest_Ir_site_A": 0.0, "Bader_charge_e": 1.75}, "over_the_lowest_form_eV": {"r²SCAN": 0.06}}], "lowest_form_over_the_lowest_state_of_Ta_here_eV": {"r²SCAN": 0.0, "PBEsol": 0.0, "RPBE": 0.0}}, {"defect": "Ta in place of Ir, with one Ir vacancy", "searched": {"PET-MAD": {"starts": 59, "forms": 29, "paths": 87}, "r²SCAN": {"forms": 4, "paths": 3, "further_tops_looked_at": 2}}, "forms": [{"form": "A", "Ta": {"height_A": 0.0, "neighbours_A": {"Ir": [2.7, 2.7, 2.7, 2.7, 2.7, 2.7, 2.74, 2.74, 2.74, 2.77, 2.77, 2.77]}, "next_atom_beyond_those_A": 3.85, "Voronoi_volume_A3": 14.4, "from_the_nearest_Ir_site_A": 0.0, "Bader_charge_e": 1.78}, "emptiest_Ir_site_before_it_was_emptied": {"height_A": 0.0, "neighbours_A": {"Ir": [2.72, 2.72, 2.72, 2.72, 2.72, 2.72, 2.73, 2.73, 2.73, 2.73, 2.73, 2.73]}, "next_atom_beyond_those_A": 3.85, "Voronoi_volume_A3": 14.3}, "nearest_atom_to_that_site_now_A": 2.67, "Ta_to_that_A": 5.44, "over_the_lowest_form_eV": {"r²SCAN": 0.0}}, {"form": "B", "Ta": {"height_A": 2.2, "neighbours_A": {"Ir": [2.71, 2.71, 2.71, 2.72, 2.72, 2.72, 2.73, 2.73, 2.73, 2.76, 2.77, 2.77]}, "next_atom_beyond_those_A": 3.82, "Voronoi_volume_A3": 14.4, "from_the_nearest_Ir_site_A": 0.04, "Bader_charge_e": 1.8}, "emptiest_Ir_site_before_it_was_emptied": {"height_A": 2.23, "neighbours_A": {"Ir": [2.71, 2.71, 2.71, 2.72, 2.72, 2.72, 2.72, 2.72, 2.72, 2.73, 2.73, 2.73]}, "next_atom_beyond_those_A": 3.84, "Voronoi_volume_A3": 14.2}, "nearest_atom_to_that_site_now_A": 2.67, "Ta_to_that_A": 5.44, "over_the_lowest_form_eV": {"r²SCAN": 0.08}}, {"form": "C", "Ta": {"height_A": 0.0, "neighbours_A": {"Ir": [2.67, 2.67, 2.67, 2.69, 2.7, 2.7, 2.74, 2.75, 2.77, 2.78, 2.79]}, "next_atom_beyond_those_A": 3.75, "Voronoi_volume_A3": 15.4, "from_the_nearest_Ir_site_A": 0.09, "Bader_charge_e": 1.76}, "emptiest_Ir_site_before_it_was_emptied": {"height_A": 0.0, "neighbours_A": {"Ir": [2.72, 2.72, 2.72, 2.72, 2.72, 2.72, 2.73, 2.73, 2.73, 2.73, 2.73, 2.73]}, "next_atom_beyond_those_A": 3.85, "Voronoi_volume_A3": 14.3}, "nearest_atom_to_that_site_now_A": 2.63, "Ta_to_that_A": 2.63, "over_the_lowest_form_eV": {"r²SCAN": 0.4}}, {"form": "D", "Ta": {"height_A": 0.0, "neighbours_A": {"Ir": [2.7, 2.7, 2.7, 2.7, 2.71, 2.71, 2.72, 2.73, 2.74, 2.74, 2.75, 2.75]}, "next_atom_beyond_those_A": 3.84, "Voronoi_volume_A3": 14.2, "from_the_nearest_Ir_site_A": 0.0, "Bader_charge_e": 1.74}, "emptiest_Ir_site_before_it_was_emptied": {"height_A": 0.0, "neighbours_A": {"Ir": [2.72, 2.72, 2.72, 2.72, 2.72, 2.72, 2.73, 2.73, 2.73, 2.73, 2.73, 2.73]}, "next_atom_beyond_those_A": 3.85, "Voronoi_volume_A3": 14.3}, "nearest_atom_to_that_site_now_A": 2.68, "Ta_to_that_A": 4.71, "over_the_lowest_form_eV": {"r²SCAN": 0.57}}], "lowest_form_over_the_lowest_state_of_Ta_here_eV": {"r²SCAN": 1.11, "PBEsol": 1.37, "RPBE": 1.07}, "main_hops": [{"hop": 1, "between_forms": ["C", "C"], "atoms_that_move_A": [["Ta", 2.54]], "Ta_at_the_top": {"height_A": 0.0, "neighbours_A": {"Ir": [2.42, 2.52, 2.52, 2.55, 2.87, 2.87, 2.88, 2.88]}, "next_atom_beyond_those_A": 3.47, "Voronoi_volume_A3": 17.6, "Bader_charge_e": 1.78}, "top_over_its_two_ends_eV": {"r²SCAN": [2.12, 2.12]}, "top_over_the_lowest_form_eV": {"r²SCAN": 2.51}}, {"hop": 2, "between_forms": ["A", "D"], "atoms_that_move_A": [["Ir", 2.67]], "Ir_at_the_top": {"height_A": 0.0, "neighbours_A": {"Ir": [2.41, 2.49, 2.49, 2.54, 2.87, 2.87, 2.88, 2.88]}, "next_atom_beyond_those_A": 3.49, "Voronoi_volume_A3": 17.6, "Bader_charge_e": 0.07}, "top_over_its_two_ends_eV": {"r²SCAN": [2.64, 2.06]}, "top_over_the_lowest_form_eV": {"r²SCAN": 2.64}}], "lowest_route_along_[1-10]": {"hops_in_a_repeat": 9, "repeat_A": {"[1-10]": 1.36, "[11-2]": 2.36}, "highest_hop": 2, "migration_barrier_eV": {"r²SCAN": 2.64, "PBEsol": 2.71, "RPBE": 2.44}}, "lowest_route_along_[11-2]": {"hops_in_a_repeat": 9, "repeat_A": {"[1-10]": 1.36, "[11-2]": 2.36}, "highest_hop": 2, "migration_barrier_eV": {"r²SCAN": 2.64, "PBEsol": 2.71, "RPBE": 2.44}}}, {"defect": "Ta as an interstitial, or on a site beside an interstitial Ir atom", "not_calculated": "The learned potential put this defect's forms, and any routes that it found, over 1 eV above another's."}], "result": {"in the perfect crystal": {"carried_in_r²SCAN_by": "Ta in place of Ir, with one Ir vacancy", "activation_energy_eV": {"r²SCAN": 4.38, "PBEsol": 4.73, "RPBE": 4.11}}, "along [1-10]": {"carried_in_r²SCAN_by": "Ta in place of Ir, with one Ir vacancy", "activation_energy_eV": {"r²SCAN": 3.75, "PBEsol": 4.08, "RPBE": 3.51}}, "along [11-2]": {"carried_in_r²SCAN_by": "Ta in place of Ir, with one Ir vacancy", "activation_energy_eV": {"r²SCAN": 3.75, "PBEsol": 4.08, "RPBE": 3.51}}, "segregation_energy_eV_negative_if_bound": {"r²SCAN": -0.11, "PBEsol": -0.11, "RPBE": -0.1}, "easiest_top_over_the_lowest_state_in_the_perfect_crystal_eV": {"r²SCAN": 3.63, "PBEsol": 3.97, "RPBE": 3.41}, "easiest_direction_less_the_perfect_crystal_eV": {"r²SCAN": -0.63, "PBEsol": -0.65, "RPBE": -0.6}, "agreement": "The methods agree on the sign. In r²SCAN, PBEsol and RPBE the activation energy is lower along the boundary. They span 0.05 eV, or 8% of the largest.", "with_the_segregation_energy_counted": {"about": "That difference plus the segregation energy is the change in the activation energy of the flux of Ta, while it's dilute and in equilibrium with the perfect crystal. A strongly bound one soon fills its sites, and then gains less.", "easiest_direction_less_the_perfect_crystal_eV": {"r²SCAN": -0.74, "PBEsol": -0.76, "RPBE": -0.7}, "agreement": "The methods agree on the sign. In r²SCAN, PBEsol and RPBE that flux has a lower activation energy along the boundary. They span 0.06 eV, or 8% of the largest."}, "log10_rates": {"about": "The common logarithm of (kT/h) exp(−E/kT), per second, with that activation energy as E. The prefactor is assumed, and entropies and correlation are left out, so it may be off by a few powers of ten.", "at_100_C": {"easiest direction": {"r²SCAN": -37.8, "PBEsol": -42.2, "RPBE": -34.5, "spread": 7.7}, "perfect crystal": {"r²SCAN": -46.3, "PBEsol": -51.0, "RPBE": -42.6, "spread": 8.4}}, "at_400_C": {"easiest direction": {"r²SCAN": -14.9, "PBEsol": -17.4, "RPBE": -13.1, "spread": 4.3}, "perfect crystal": {"r²SCAN": -19.6, "PBEsol": -22.3, "RPBE": -17.6, "spread": 4.7}}}}, "structures": {"of": "Ta in place of Ir, with one Ir vacancy, at the boundary, relaxed in r²SCAN", "cell_A": [[8.1564, -4.7091, 0.0], [8.1564, 4.7091, 0.0], [0.0, 0.0, 26.646]], "boundary_at_z_A": 13.32, "symbols": "Ir Ir Ir Ir Ir Ir Ir Ir Ir Ir Ir Ir Ir Ir Ir Ir Ir Ir Ir Ir Ir Ir Ir Ir Ir Ir Ir Ir Ir Ir Ir Ir Ir Ir Ir Ir Ir Ir Ir Ir Ir Ir Ir Ir Ir Ir Ir Ir Ir Ir Ir Ir Ir Ir Ir Ir Ir Ir Ir Ir Ir Ir Ir Ir Ir Ir Ir Ir Ir Ir Ir Ir Ir Ir Ir Ir Ir Ir Ir Ir Ir Ir Ir Ir Ir Ir Ir Ir Ir Ir Ir Ir Ir Ir Ir Ir Ir Ir Ir Ir Ir Ir Ir Ir Ir Ir Ir Ir Ir Ir Ir Ir Ir Ir Ir Ir Ir Ir Ir Ir Ir Ir Ir Ir Ir Ir Ir Ir Ir Ir Ir Ir Ir Ir Ir Ir Ir Ir Ir Ir Ir Ir Ta", "lowest_form_A": [[0.68, 1.18, 0.0], [3.4, 1.18, 0.0], [4.76, 3.53, 0.0], [4.76, -1.18, 0.0], [6.12, 1.18, 0.0], [7.48, 3.53, 0.0], [7.48, -1.18, 0.0], [8.84, 1.18, 0.0], [10.2, 3.53, 0.0], [10.2, -1.18, 0.0], [11.56, 1.18, 0.0], [14.27, 1.18, 0.0], [2.04, 0.39, 2.23], [2.04, 1.96, 4.44], [0.68, 1.18, 6.67], [2.04, 0.4, 8.9], [2.04, 1.97, 11.12], [2.04, 1.97, 15.52], [2.04, 0.4, 17.74], [0.68, 1.18, 19.97], [2.04, 1.96, 22.2], [2.04, 0.39, 24.41], [4.76, 0.39, 2.23], [4.76, 1.96, 4.44], [3.4, 1.18, 6.66], [4.76, 0.4, 8.9], [4.78, 1.96, 11.13], [3.45, 1.16, 13.32], [4.78, 1.96, 15.52], [4.76, 0.4, 17.75], [3.4, 1.18, 19.98], [4.76, 1.96, 22.21], [4.76, 0.39, 24.42], [6.12, 2.75, 2.23], [6.12, 4.32, 4.45], [4.76, 3.53, 6.66], [6.12, 2.74, 8.9], [6.12, 4.29, 11.11], [4.76, 3.52, 13.32], [6.12, 4.29, 15.53], [6.12, 2.74, 17.75], [4.76, 3.53, 19.98], [6.12, 4.32, 22.2], [6.12, 2.75, 24.42], [6.12, -1.96, 2.23], [6.12, -0.39, 4.44], [4.76, -1.18, 6.66], [6.1, -1.95, 8.86], [6.11, -0.37, 11.12], [4.77, -1.16, 13.32], [6.11, -0.37, 15.52], [6.1, -1.95, 17.78], [4.76, -1.18, 19.98], [6.12, -0.39, 22.21], [6.12, -1.96, 24.41], [7.48, 0.39, 2.23], [7.48, 1.96, 4.44], [6.12, 1.18, 6.67], [7.47, 0.39, 8.9], [7.46, 1.95, 11.12], [7.46, 1.95, 15.52], [7.47, 0.39, 17.75], [6.12, 1.18, 19.98], [7.48, 1.96, 22.21], [7.48, 0.39, 24.42], [8.84, 2.75, 2.23], [8.84, 4.32, 4.44], [7.48, 3.53, 6.66], [8.84, 2.73, 8.86], [8.84, 4.32, 11.12], [7.44, 3.5, 13.32], [8.84, 4.32, 15.52], [8.84, 2.73, 17.78], [7.48, 3.53, 19.98], [8.84, 4.32, 22.2], [8.84, 2.75, 24.41], [8.84, -1.96, 2.23], [8.84, -0.39, 4.45], [7.48, -1.18, 6.66], [8.83, -1.96, 8.9], [8.82, -0.38, 11.11], [7.47, -1.13, 13.32], [8.82, -0.38, 15.53], [8.83, -1.96, 17.74], [7.48, -1.18, 19.98], [8.84, -0.39, 22.2], [8.84, -1.96, 24.41], [10.2, 0.39, 2.23], [10.2, 1.96, 4.44], [8.84, 1.18, 6.66], [10.2, 0.39, 8.89], [10.19, 1.97, 11.1], [8.82, 1.18, 13.32], [10.19, 1.97, 15.54], [10.2, 0.39, 17.75], [8.84, 1.17, 19.98], [10.2, 1.96, 22.2], [10.2, 0.39, 24.41], [11.56, 2.75, 2.23], [11.56, 4.31, 4.45], [10.19, 3.53, 6.67], [11.55, 2.75, 8.89], [11.58, 4.33, 11.11], [10.21, 3.52, 13.32], [11.58, 4.33, 15.53], [11.55, 2.75, 17.75], [10.19, 3.53, 19.97], [11.56, 4.31, 22.2], [11.55, 2.75, 24.41], [11.56, -1.96, 2.23], [11.56, -0.39, 4.44], [10.2, -1.18, 6.68], [11.57, -1.95, 8.86], [11.55, -0.4, 11.1], [10.2, -1.16, 13.32], [11.56, -0.4, 15.54], [11.57, -1.95, 17.78], [10.2, -1.18, 19.97], [11.56, -0.39, 22.2], [11.55, -1.96, 24.41], [12.92, 0.39, 2.23], [12.91, 1.96, 4.44], [11.56, 1.18, 6.66], [12.92, 0.39, 8.89], [12.92, 1.97, 11.1], [11.56, 1.18, 13.32], [12.92, 1.97, 15.54], [12.92, 0.39, 17.75], [11.56, 1.18, 19.98], [12.92, 1.96, 22.2], [12.91, 0.39, 24.41], [15.63, 0.39, 2.23], [15.63, 1.96, 4.44], [14.28, 1.18, 6.68], [15.64, 0.39, 8.9], [15.63, 1.96, 11.12], [14.25, 1.17, 13.32], [15.63, 1.96, 15.52], [15.64, 0.39, 17.74], [14.28, 1.18, 19.97], [15.64, 1.96, 22.2], [15.63, 0.39, 24.41], [0.68, 1.18, 13.32]], "top_of_the_easiest_route_A": [[0.68, 1.18, 0.0], [3.4, 1.18, 0.0], [4.76, 3.53, 0.0], [4.76, -1.18, 0.0], [6.12, 1.18, 0.0], [7.48, 3.53, 0.0], [7.48, -1.18, 0.0], [8.84, 1.18, 0.0], [10.2, 3.53, 0.0], [10.2, -1.18, 0.0], [11.56, 1.18, 0.0], [14.27, 1.18, 0.0], [2.04, 0.39, 2.23], [2.04, 1.96, 4.44], [0.68, 1.18, 6.68], [2.05, 0.4, 8.88], [2.04, 1.99, 11.11], [2.04, 1.99, 15.53], [2.05, 0.4, 17.76], [0.68, 1.17, 19.96], [2.04, 1.96, 22.2], [2.04, 0.39, 24.41], [4.76, 0.39, 2.23], [4.76, 1.96, 4.44], [3.4, 1.18, 6.65], [4.76, 0.39, 8.88], [4.71, 1.94, 11.04], [3.4, 1.15, 13.32], [4.71, 1.94, 15.6], [4.76, 0.39, 17.77], [3.4, 1.18, 20.0], [4.76, 1.96, 22.21], [4.76, 0.39, 24.42], [6.12, 2.75, 2.23], [6.12, 4.32, 4.44], [4.76, 3.53, 6.66], [6.12, 2.74, 8.89], [6.1, 4.28, 11.17], [5.59, 2.44, 13.32], [6.1, 4.28, 15.47], [6.12, 2.74, 17.76], [4.76, 3.53, 19.98], [6.12, 4.31, 22.2], [6.12, 2.75, 24.42], [6.12, -1.96, 2.23], [6.12, -0.39, 4.44], [4.76, -1.18, 6.66], [6.1, -1.95, 8.86], [6.11, -0.4, 11.11], [4.79, -1.17, 13.32], [6.11, -0.4, 15.54], [6.1, -1.95, 17.78], [4.76, -1.18, 19.98], [6.12, -0.39, 22.21], [6.12, -1.96, 24.41], [7.48, 0.39, 2.23], [7.48, 1.96, 4.44], [6.12, 1.18, 6.66], [7.47, 0.4, 8.91], [7.44, 1.96, 11.18], [7.44, 1.96, 15.47], [7.47, 0.4, 17.74], [6.12, 1.18, 19.98], [7.48, 1.96, 22.21], [7.48, 0.39, 24.42], [8.84, 2.75, 2.23], [8.84, 4.32, 4.44], [7.48, 3.53, 6.66], [8.83, 2.74, 8.87], [8.86, 4.34, 11.1], [7.67, 3.64, 13.32], [8.86, 4.34, 15.55], [8.83, 2.73, 17.77], [7.48, 3.53, 19.98], [8.84, 4.32, 22.2], [8.84, 2.75, 24.41], [8.83, -1.96, 2.23], [8.83, -0.39, 4.44], [7.48, -1.17, 6.67], [8.83, -1.96, 8.9], [8.82, -0.38, 11.12], [7.48, -1.12, 13.32], [8.82, -0.38, 15.53], [8.83, -1.96, 17.75], [7.48, -1.18, 19.98], [8.84, -0.39, 22.2], [8.83, -1.96, 24.42], [10.2, 0.39, 2.23], [10.19, 1.96, 4.44], [8.84, 1.17, 6.68], [10.2, 0.39, 8.89], [10.18, 1.96, 11.1], [8.86, 1.17, 13.32], [10.18, 1.96, 15.54], [10.19, 0.39, 17.75], [8.84, 1.17, 19.97], [10.19, 1.96, 22.2], [10.19, 0.39, 24.41], [11.55, 2.75, 2.23], [11.56, 4.31, 4.44], [10.19, 3.53, 6.67], [11.55, 2.74, 8.89], [11.58, 4.31, 11.1], [10.25, 3.53, 13.32], [11.58, 4.3, 15.54], [11.55, 2.74, 17.76], [10.19, 3.53, 19.98], [11.56, 4.31, 22.2], [11.55, 2.75, 24.41], [11.55, -1.96, 2.23], [11.56, -0.39, 4.44], [10.19, -1.18, 6.66], [11.57, -1.95, 8.85], [11.56, -0.4, 11.11], [10.24, -1.14, 13.32], [11.56, -0.4, 15.53], [11.57, -1.95, 17.8], [10.19, -1.18, 19.99], [11.56, -0.39, 22.21], [11.55, -1.96, 24.42], [12.91, 0.39, 2.23], [12.91, 1.96, 4.44], [11.56, 1.18, 6.67], [12.92, 0.39, 8.91], [12.92, 1.94, 11.12], [11.59, 1.17, 13.32], [12.92, 1.94, 15.53], [12.92, 0.39, 17.74], [11.56, 1.18, 19.98], [12.91, 1.96, 22.21], [12.91, 0.39, 24.41], [15.63, 0.39, 2.23], [15.63, 1.96, 4.44], [14.28, 1.18, 6.67], [15.64, 0.38, 8.91], [15.62, 1.95, 11.12], [14.25, 1.18, 13.32], [15.62, 1.95, 15.53], [15.64, 0.38, 17.74], [14.28, 1.18, 19.97], [15.63, 1.96, 22.2], [15.63, 0.39, 24.42], [0.7, 1.24, 13.32]]}, "run_times": ["search for forms and paths on the learned potential PET-MAD, 13 runs (107 to 144 atoms): 2 to 3,888 s each on 8 vCPUs (AMD EPYC, Intel Xeon).", "search for forms and paths on the learned potential PET-MAD, 2 runs (143 to 145 atoms): 252 to 5,014 s each on 16 vCPUs (Intel Xeon).", "force constants on the learned potential PET-MAD, from which DFT's optimiser starts, 6 runs (143 to 144 atoms): 57 to 111 s each on 8 vCPUs (AMD EPYC, Intel Xeon).", "r²SCAN relaxations of forms, paths and saddles in the DFT code, 7 runs (143 to 144 atoms): 15 to 78 s each on one H100.", "r²SCAN single point, with a search for lower electronic states, in the DFT code, 14 runs (107 to 144 atoms): 42 to 80 s each on one H100.", "PBEsol stresses of the perfect crystal, for its lattice, in the DFT code (1 atoms): 5 s on 16 vCPUs (AMD EPYC).", "PBEsol single point, with a search for lower electronic states, in the DFT code, 3 runs (143 to 144 atoms): 25 to 31 s each on one H100.", "RPBE stresses of the perfect crystal, for its lattice, in the DFT code (1 atoms): 5 s on 16 vCPUs (AMD EPYC).", "RPBE single point, with a search for lower electronic states, in the DFT code, 3 runs (143 to 144 atoms): 27 to 37 s each on one H100.", "r²SCAN single point, with a search for lower electronic states, in the DFT code, 2 runs (108 to 144 atoms): 49 to 61 s each on one H200.", "PBEsol single point, with a search for lower electronic states, in the DFT code (144 atoms): 27 s on one H200.", "RPBE single point, with a search for lower electronic states, in the DFT code (144 atoms): 25 s on one H200.", "r²SCAN relaxations of forms, paths and saddles in the DFT code, 6 runs (107 to 108 atoms): 319 to 1,277 s each on 8 vCPUs (AMD EPYC 9755, Intel Xeon).", "PBEsol single point, with a search for lower electronic states, in the DFT code, 4 runs (107 to 108 atoms): 190 to 259 s each on 8 vCPUs (AMD EPYC, AMD EPYC 9755).", "RPBE single point, with a search for lower electronic states, in the DFT code, 4 runs (107 to 108 atoms): 258 to 408 s each on 8 vCPUs (AMD EPYC, AMD EPYC 9755)."]}